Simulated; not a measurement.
{"formula": "FeCo5Ga4", "space_group": "P4/mmm", "property": "optical response and colour of a metal", "method": {"name": "r²SCAN", "program": "dft", "known_error": "In our tests on 21 metals, its reflectance near 633 nm missed the measured one by 4 percentage points in the median, but by 19 to 28 in copper, TiN and AuAl₂, and in an earlier test by 38 in VN."}, "notes": ["The spectrum is that of independent particles, without local fields or spin–orbit coupling. The free electrons' damping isn't calculated, but taken as 0.1 eV. The transitions between bands are smeared by 0.1 eV, and their lifetimes, which would smooth peaks and dips, are left out.", "A reflectance is a flat surface's at normal incidence, and the colour is that of its mirror reflection in daylight. They and ε are means over polarisations. The film is free-standing and has that mean ε, and the sunlight is AM1.5G. The sphere is far smaller than the wavelength, and a value for a range is a mean over photon energy.", "These are the figures of the magnetic order that is given, and can change much with that order. The plasma energy and colour can be far off if the moments are false.", "The lowest plasmon is taken as the first energy at which ε₁ rises through zero with an ε₂ under 2, or under 5 if that zero is sharp. The strongest peak of energy loss can lie far higher. Over 8 eV ε₁ often grazes zero, so the plasmon can be many eV wide, and another zero could have counted. Its energy hasn't been tested against measurement.", "The remaining notes are on the crystal's structure and ground state.", "r²SCAN puts the magnetic metals Cr, Fe and Co too low in energy beside many of their compounds, so one that has been made can seem unstable, most of all where that element is among its competing phases.", "r²SCAN can give a metal moments that are too large, or that the real one lacks, and can choose the wrong order."], "structure": {"cell": {"a": 2.885, "c": 13.982}, "sites": [["Fe", "1a", 0, 0, 0], ["Co", "1d", 0.5, 0.5, 0.5], ["Co", "2h", 0.5, 0.5, 0.0969], ["Co", "2h", 0.5, 0.5, 0.2996], ["Ga", "2g", 0, 0, 0.1991], ["Ga", "2g", 0, 0, 0.3999]], "relaxed_in": "r²SCAN", "starting_structure": "a calculated one from the Alexandria database"}, "values": {"unscreened_plasma_energy_of_free_electrons_eV": 4.28, "least_unscreened_plasma_energy_over_polarisations_eV": 2.29, "polarisation_of_plasmon_and_onset": "across c", "lowest_plasmon_eV": 18.01, "interband_onset_eV": null, "reflectance_percent": {"450 nm": 51, "550 nm": 52, "633 nm": 51, "650 nm": 51}, "permittivity_at_633_nm": {"ε1": 4.9, "ε2": 21}, "interband_ε2": {"0.5 eV": 29, "0.75 eV": 24, "1 eV": 19, "1.25 eV": 23, "1.5 eV": 22, "2 eV": 21, "3 eV": 12, "5 eV": 9.0}, "colour_CIELAB": {"L*": 77, "a*": -2, "b*": 1, "C*": 2}, "sunlight_absorbed_by_an_opaque_piece_percent": 46, "daylight_through_a_10_nm_film_percent": 22, "width_of_hyperbolic_range_eV": 0.0, "absorption_of_a_small_sphere_in_water_um2_per_um3": {"400 to 700 nm": 15, "700 to 1350 nm": 5.9}, "mean_interband_ε2_from_800_to_2500_nm": 23}, "ground_state": {"method": "r²SCAN", "program": "dft", "energy_above_hull_meV_per_atom": 14, "magnetic_order": "ferrimagnetic"}, "notes_on_the_results": {"notes": ["The free electrons' plasma energy is 4.28 eV (5.0 across c and 2.3 along c). The plasmon is given for light polarised across c, where the crystal conducts best. That polarisation's ε₁ first rises through zero at 1.05 eV, but with an ε₂ of 18 that is too damped to count as a plasmon. The lowest zero that is sharp, or has little loss, is the plasmon at 18.01 eV.", "Up to 8 eV, the mean ε₂ of the transitions between bands has a local peak of 14 at 6.2 eV. For light polarised across c, the ε₂ of the transitions between bands is already over 1 at 0.3 eV, the lowest energy that is looked at, so no onset is given. A clear window, in which it stays under 1 just above the plasmon, is looked for only where the plasmon lies under 5 eV.", "The absorption of a small sphere of it in water has no strong, clear peak between 0.5 and 5 eV, but rises to 36 μm² per μm³ by 5 eV. The sphere's plasmon needs ε₁ near −3.5 and a small ε₂.", "From 2.52 eV to 3.31 eV, ε₁ is negative for one polarisation and positive for another, and that is the widest of several such stretches. But to count as hyperbolic it has to be larger in size than ε₂ in both, and no such range is 0.05 eV wide. Within that stretch it comes nearest at 2.76 eV, where ε is −3.0 + 14i across c and 1.0 + 15i along c."]}, "run_times": {"this_property": ["r²SCAN single point with independent-particle optics (10 atoms, 864 k-points, 69 empty bands, spin-polarised): 20 min on 16 vCPUs (AMD EPYC)."]}}